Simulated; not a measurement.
{"formula": "Mg3Ir5Si2", "space_group": "P4/mbm", "property": "Mössbauer parameters", "of": {"nucleus": "193Ir"}, "method": {"name": "r²SCAN", "program": "dft", "known_error": "These runs use's own PAW data, which differ from the ground state's."}, "notes": ["Spin–orbit coupling is left out, which can move the gradients at and beside Ir. In our tests it moved some heavy elements' by next to nothing, and Bi's in Bi₂Se₃ by over half."], "caution": "Some of these results are doubtful; see the notes after them.", "values": {"sites": {"Ir1": {"isomer_shift_mm_per_s": -0.22, "quadrupole_splitting_mm_per_s": 2.6, "Vzz_1e21_V_per_m2": 16.1, "asymmetry": 0.55, "Vzz_axis": "along c"}, "Ir2": {"isomer_shift_mm_per_s": -0.5, "quadrupole_splitting_mm_per_s": 2.4, "Vzz_1e21_V_per_m2": 15.0, "asymmetry": 0.45, "Vzz_axis": "along c"}}, "mean_isomer_shift_mm_per_s": -0.44}, "structure": {"cell": {"a": 9.642, "c": 3.222}, "sites": [["Mg", "2a", 0, 0, 0], ["Mg", "4g", 0.1723, 0.6723, 0], ["Ir", "2c", 0, 0.5, 0.5], ["Ir", "8j", 0.071, 0.2069, 0.5], ["Si", "4g", 0.3702, 0.8702, 0]], "relaxed_in": "r²SCAN", "starting_structure": "a calculated one from the Alexandria database"}, "ground_state": {"method": "r²SCAN", "program": "dft", "energy_above_hull_meV_per_atom": 75, "magnetic_order": "none"}, "notes_on_the_results": {"notes": ["The parameters are for atoms at rest. Velocities are for the γ ray of 73 keV. The splitting has the sign of eQVzz, for the ground level's tabulated quadrupole moment Q of +751 mb (Stone, IAEA, INDC(NDS)-0833, 2021). A site's number counts its element's sites in the structure's order.", "At Ir1, a coarser mesh of k-points changes the quadrupole splitting by 0.16 mm/s.", "By Löwdin's projections in the DFT code, Ir1's d orbitals hold 8.33 electrons, and dxy + dx²−y² − (dxz + dyz)/2 − dz² is +0.05, with z along the axis of Vzz; Ir2's d orbitals hold 8.38 electrons, and dxy + dx²−y² − (dxz + dyz)/2 − dz² is +0.09, with z along the axis of Vzz. These counts move charge from anions to cations, so they compare only between sites with like neighbours, and to about 0.03 electron. A positive imbalance makes Vzz more positive, but uneven p orbitals, which aren't counted, often outweigh it.", "The isomer shift is against Ir metal, from the density at the nucleus by a straight line that is fitted to the measured shifts of 7 sites. So few sites make the known error itself unsure, and five of them are complex ions, which we calculated in salts of our own choice."]}, "run_times": {"this_property": ["r²SCAN single point with electric field gradients (20 atoms, 640 k-points): 1.7 min on 4 vCPUs (Intel Xeon).", "r²SCAN single point with electric field gradients on a coarser k-mesh as a check (20 atoms, 288 k-points): 57 s on 4 vCPUs (Intel Xeon).", "r²SCAN single point (20 atoms, 288 k-points): 19 s on 16 vCPUs (Intel Xeon).", "Together these used 16 vCPU-minutes."]}}